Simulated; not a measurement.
{"formula": "Cr7C3", "space_group": "Pnma", "property": "relaxed structure and ground state", "method": {"name": "SCAN", "program": "VASP 6.6.1", "in_general": "The crystal is relaxed with density functional theory in VASP, a plane-wave PAW code, using SCAN, a meta-GGA functional, with spin. DFT starts from a learned potential's guess (PET-MAD or PET-OMat) where that lies near the starting structure, and from the starting structure too where the guess goes far. A few collinear magnetic orders are tried wherever a moment survives, and the relaxation keeps the starting symmetry unless such an order lowers it. All this is at 0 K, for perfectly ordered crystals, without zero-point energy, spin–orbit coupling, a Hubbard U or long-range dispersion forces. VASP gives the energies, forces and stresses, and our own optimiser moves the atoms and the cell, with the stress corrected for the finite cutoff."}, "structure": {"cell": {"a": 4.468, "b": 6.82, "c": 12.04}, "sites": [["Cr", "4c", 0.0525, 0.25, 0.1258], ["Cr", "4c", 0.2233, 0.25, 0.7082], ["Cr", "4c", 0.2391, 0.25, 0.918], ["Cr", "8d", 0.0658, 0.067, 0.3138], ["Cr", "8d", 0.2457, 0.0642, 0.5269], ["C", "4c", 0.4634, 0.25, 0.0597], ["C", "8d", 0.0236, 0.0354, 0.8386]], "relaxed_in": "SCAN", "starting_structure": "a measured one from the Crystallography Open Database", "before_relaxation": {"space_group": "Pnma", "cell": {"a": 4.526, "b": 7.01, "c": 12.142}, "sites": [["Cr", "4c", 0.057, 0.25, 0.126], ["Cr", "4c", 0.25, 0.25, 0.706], ["Cr", "4c", 0.261, 0.25, 0.916], ["Cr", "8d", 0.056, 0.064, 0.311], ["Cr", "8d", 0.25, 0.065, 0.521], ["C", "4c", 0.459, 0.25, 0.062], ["C", "8d", 0.028, 0.029, 0.842]]}}, "values": {"volume_Å3_per_atom": 9.17, "density_g_per_cm3": 7.24, "formation_energy_eV_per_atom": 0.092, "band_gap_eV": 0.0, "magnetic_order": "antiferromagnetic", "net_spin_moment_μB_per_formula_unit": 0.0, "largest_atomic_spin_moment_μB": 0.61}, "measured": ["Measured at an unlisted temperature: a = 4.526 Å, b = 7.010 Å and c = 12.142 Å (Annales de Chimie (Paris) 5, 461, 1970; COD 1009019). The relaxed volume is 4.8% smaller. In the measured cell, the relaxed fractional coordinates put every atom within 0.13 Å of its measured place."], "notes_on_the_results": {"notes": ["Relaxed Cr₇C₃: space group Pnma, 40 atoms in the primitive cell, 9.17 Å³ per atom, 7.24 g/cm³", "Neighbours: Cr1 and Cr4 have 3 C at 1.99 to 2.02 Å and 11 Cr at 2.50 to 2.71 Å. Cr2 has 4 C (2 at 2.06 and 2 at 2.32 Å, the nearest two 90° apart) and 11 Cr at 2.45 to 2.76 Å. Cr3 has 3 C (1 at 1.98 and 2 at 2.00 Å) and 12 Cr at 2.51 to 2.76 Å. Cr5 has 4 C (2 at 2.05 to 2.07 and 2 at 2.37 to 2.58 Å, the nearest two 146° apart) and 11 Cr at 2.45 to 2.69 Å. C1 and C2 have 8 Cr (6 at 1.98 to 2.07 and 2 at 2.32 to 2.58 Å).", "Formation energy: 0.092 eV per atom, from antiferromagnetic bcc Cr (space group Im-3m) and graphite (space group P6_3/mmc).", "Magnetism: undecided, since a search that included doubled cells couldn't be completed, and an order in one may lie lower. The results here are for the lowest order that was found without doubling the cell, which is antiferromagnetic, with no net moment. Spins are parallel out to 2.50 Å, and opposed in all of the Cr1–Cr4 pairs at 2.59 Å and in all at 2.61 Å. The spins form alternating (010) layers, 0.9 to 1.2 Å apart. The moments within atomic spheres, whose radii are about 0.4 of each atom's shortest bond and so grow with it, are Cr1 ±0.61, Cr2 ±0.12, Cr3 ±0.10, Cr4 ±0.42, Cr5 ±0.15 μB. DFT often gives a metal weak moments that the real one lacks, so these may not be real.", "This is the lowest state found from eight collinear starts (three more did not converge). On the structure relaxed from parallel spins, rougher runs with fewer k-points give the states these energies in meV per magnetic atom, by the share of pairs that are opposed: all of Cr5–Cr5 at 2.45 Å, all of Cr4–Cr5 at 2.54 Å, all of Cr1–Cr4 at 2.57 Å and all of Cr1–Cr1 at 4.58 Å, −1.6; weak moments (no moment on Cr), 0; parallel on Cr1 (0.2 μB on only 1/6 of the Cr), +0.3. The order that ends lowest has all of Cr1–Cr4 at 2.57 Å and all of Cr1–Cr1 at 4.58 Å opposed. With each relaxed and with the full k-points, this state lies 4.2 meV per magnetic atom below the state whose large Cr spins are parallel. The list leaves out further states, from +0.3 up. The atoms that count as magnetic here are 3/7 of the Cr.", "Band gap (SCAN): none, so it is a metal. The density of states at the Fermi level, averaged over about 0.1 eV, is 0.69 per eV per atom."]}, "run_times": {"this_calculation": ["The learned potential PET-OMat, first guess at the structure, which DFT may not use (40 atoms): 16 s on 4 vCPUs (AMD EPYC).", "VASP, SCAN single point, 12 runs (40 atoms): from 24 min (72 k-points, light settings) to 3.7 h (72 k-points, spin-polarised, light settings) on 16 vCPUs, summing to 20 h.", "The learned potential PET-OMat, finite-difference Hessian to precondition DFT's relaxation, 2 runs (40 atoms): 13 to 15 s each on 4 vCPUs.", "VASP, SCAN relaxation, 2 runs (40 atoms, spin-polarised): 7.7 h (120 k-points, 4 steps) and 9.4 h (60 k-points, 11 steps) on 32 vCPUs (AMD EPYC).", "VASP, SCAN single point, unfinished, 3 runs (spin-polarised, light settings): from 6.0 h (80 atoms, 36 k-points) to 6.0 h (40 atoms, 60 k-points) on 16 vCPUs (AMD EPYC), summing to 18 h.", "VASP, SCAN single point with band energies (40 atoms, 120 k-points, bands at 90 k-points, spin-polarised): 3.0 h on 32 vCPUs (AMD EPYC).", "Together these used 1245 vCPU-hours."]}}